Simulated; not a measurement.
{"formula": "AuZn2", "space_group": "Cmcm", "property": "Bader charges", "method": {"name": "r²SCAN, with Bader's analysis of the density", "program": "our DFT code", "known_error": "In our tests on over 100 crystals, our DFT code's and VASP's mean charges of an element differed by 0.01 e in the median, and by about 0.3 e at most, in perchlorates, where our DFT code's match a calculation with all the electrons."}, "notes": ["Sites are numbered by element in the order of the structure's list, and are given only where an element's atoms differ by 0.05 e or more.", "A Bader charge is not an oxidation state: in a salt it's usually smaller, and in an alloy it also counts how the atoms share the space.", "Our own script averages the atoms' charges, and gives any maximum of the density on a bond between two like atoms of a non-metal or metalloid to those atoms.", "Electrons between the atoms, as in an electride, count as an atom's unless the density has a maximum there.", "The values leave out spin–orbit coupling."], "caution": "The crystal's structure or ground state is in some doubt; see the notes after the results.", "values": {"mean_charges_e": {"Au": -0.81, "Zn": 0.4}, "charges_of_unlike_sites_e": {"Zn1": 0.45, "Zn2": 0.36}, "mean_basin_volumes_Å3": {"Au": 20.6, "Zn": 12.4}}, "structure": {"cell": {"a": 3.798, "b": 12.277, "c": 3.898}, "sites": [["Au", "4c", 0, 0.0963, 0.25], ["Zn", "4c", 0, 0.4242, 0.25], ["Zn", "4c", 0, 0.7502, 0.25]], "relaxed_in": "r²SCAN", "starting_structure": "a calculated one from the Alexandria database"}, "ground_state": {"method": "r²SCAN", "program": "our DFT code", "energy_above_hull_meV_per_atom": 20, "magnetic_order": "none"}, "notes_on_the_results": {"notes": ["The remaining notes are on the crystal's structure and ground state.", "Another structure of this formula, one built by analogy with a form of Mg₂Au, in space group Pnma, lies 20 meV per atom below the crystal."]}, "run_times": {"this_property": ["Our DFT code, r²SCAN single point with Bader charges (6 atoms, 972 k-points): 34 s on 4 vCPUs (Intel Xeon)."]}}